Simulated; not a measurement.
{"formula": "BaMgAs2", "space_group": "Fmm2", "property": "plasma frequency and Fermi velocity", "method": {"name": "r²SCAN+rVV10", "program": "The DFT code and BoltzTraP2 26.3.1", "known_error": "In our tests on 28 metals, its plasma frequencies missed the measured ones by 13% in the median and were mostly too high, most of all in the magnets Fe and FeSn, at 1.7 and 2.6 times the measured."}, "caution": "Some of these results are doubtful; see the notes after them.", "values": {"plasma_frequency_eV": null, "rms_fermi_velocity_1e5_m_per_s": null, "resistivity_times_mean_free_path_1e-16_ohm_m2": null}, "structure": {"cell": {"a": 6.14, "b": 23.545, "c": 5.978}, "sites": [["Ba", "8c", 0, 0.1093, 0], ["Mg", "8b", 0.25, 0.25, 0.2486], ["As", "8c", 0, 0.1831, 0.4985], ["As", "8d", 0.2015, 0, 0.2871]], "relaxed_in": "r²SCAN+rVV10", "starting_structure": "a calculated one from the Alexandria database"}, "ground_state": {"method": "r²SCAN+rVV10", "program": "dft", "energy_above_hull_meV_per_atom": 43, "magnetic_order": "none"}, "notes_on_the_results": {"notes": ["The sums over the Fermi surface are at 300 K, without spin–orbit coupling. The plasma frequency is Drude's, unscreened. All electrons are taken to have one mean free path λ, which isn't calculated. Correlations that make electrons heavier are left out. The figures below failed a check, so they are only a guide, and aren't given as values.", "The plasma frequency is 1.20 eV along c, 0.37 along a and 0.04 along b, with a root mean square of 0.73. The root-mean-square velocity is 4.60 × 10⁵ m/s. On their own k-mesh, these sums have 0.026 states per eV and atom at the Fermi level.", "The resistivity times λ is 297 × 10⁻¹⁶ Ω m² along c, 1400 along a and 17000 along b, with a harmonic mean of 728. A product of over 999 isn't given as a value, since it is only rough, and the k-mesh's noise can make it far too low.", "These figures aren't settled: between the two densest k-meshes that were used, the lowest, the middle and the highest plasma frequency differ by 0.00, 0.09 and 0.28 eV, and their root mean square by 23%.", "A plasma frequency under 0.2 eV may be mostly the k-mesh's noise.", "These figures fail our check of the slopes at some points, where the interpolated ones are about 12% too shallow.", "The remaining notes are on the crystal's structure and ground state.", "The ground state's bands, in r²SCAN+rVV10, touch or overlap only slightly, and that functional can close a real gap."]}, "run_times": {"this_property": ["r²SCAN+rVV10 single point with band energies, 14 runs (8 atoms, 135 k-points): from 10 s (bands at 75 k-points) to 2.4 min (bands at 2,838 k-points) on 16 vCPUs (AMD EPYC), summing to 13 min.", "BoltzTraP2, band interpolation and Boltzmann transport, 5 runs (8 atoms, 3 bands): from 2 s (75 irreducible k-points) to 57 s (3,145 irreducible k-points) on 4 vCPUs (Intel Xeon), summing to 73 s.", "BoltzTraP2, band interpolation and Boltzmann transport (8 atoms, 3 bands, 8,513 irreducible k-points): 4.0 min on 32 vCPUs (Intel Xeon).", "Together these used 5.8 vCPU-hours."]}}